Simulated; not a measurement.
{"formula": "Hg7InS6Cl5", "space_group": "P-1", "property": "relaxed structure and ground state", "method": {"name": "RPBE", "program": "dft", "in_general": "The crystal is relaxed with density functional theory in a plane-wave PAW code, using RPBE, a GGA functional, with spin. DFT starts from a learned potential's guess (PET-MAD or PET-OMat) where that lies near the starting structure, and from the starting structure too where the guess goes far. A few collinear magnetic orders are tried wherever a moment survives, and the relaxation keeps the starting symmetry unless such an order lowers it. All this is at 0 K, for perfectly ordered crystals, without zero-point energy, spin–orbit coupling, a Hubbard U or long-range dispersion forces."}, "values": {"volume_Å3_per_atom": 42.76, "density_g_per_cm3": 3.86, "formation_energy_eV_per_atom": -0.375, "band_gap_eV": 1.5, "least_direct_gap_eV": 1.52, "magnetic_order": "none"}, "structure": {"cell": {"a": 9.415, "b": 12.79, "c": 15.336, "alpha": 111.51, "beta": 107.78, "gamma": 77.53}, "sites": [["Hg", "1a", 0, 0, 0], ["Hg", "1h", 0.5, 0.5, 0.5], ["Hg", "2i", 0.1663, 0.413, 0.7296], ["Hg", "2i", 0.3089, 0.4179, 0.9806], ["Hg", "2i", 0.3616, 0.1517, 0.617], ["Hg", "2i", 0.2959, 0.7025, 0.9585], ["Hg", "2i", 0.3076, 0.9279, 0.2091], ["Hg", "2i", 0.4223, 0.4215, 0.2323], ["In", "2i", 0.1312, 0.8833, 0.732], ["S", "2i", 0.1291, 0.5278, 0.8873], ["S", "2i", 0.1976, 0.3044, 0.5751], ["S", "2i", 0.1224, 0.8457, 0.0615], ["S", "2i", 0.3357, 0.5491, 0.3657], ["S", "2i", 0.4552, 0.2957, 0.0744], ["S", "2i", 0.5166, 0.9901, 0.6476], ["Cl", "2i", -0.013, 0.9881, 0.3554], ["Cl", "2i", 0.0588, 0.1821, 0.2263], ["Cl", "2i", 0.2718, 0.7117, 0.6523], ["Cl", "2i", 0.2868, 0.9791, 0.888], ["Cl", "2i", 0.5489, 0.3642, 0.8725]], "relaxed_in": "RPBE", "starting_structure": "a measured one from the Crystallography Open Database", "before_relaxation": {"space_group": "P-1", "cell": {"a": 7.374, "b": 10.452, "c": 13.752, "alpha": 109.41, "beta": 105.26, "gamma": 93.75}, "sites": [["Hg", "1a", 0, 0, 0], ["Hg", "1h", 0.5, 0.5, 0.5], ["Hg", "2i", 0.0148, 0.3855, 0.6596], ["Hg", "2i", 0.2109, 0.3607, 0.9411], ["Hg", "2i", 0.2867, 0.1203, 0.5649], ["Hg", "2i", 0.3077, 0.7033, 0.9374], ["Hg", "2i", 0.3717, 0.9579, 0.2282], ["Hg", "2i", 0.3756, 0.4559, 0.2281], ["In", "2i", 0.1152, 0.8596, 0.675], ["S", "2i", 0.0421, 0.4943, 0.851], ["S", "2i", 0.1317, 0.2855, 0.5098], ["S", "2i", 0.1322, 0.8337, 0.0635], ["S", "2i", 0.3645, 0.6214, 0.3912], ["S", "2i", 0.3704, 0.2683, 0.071], ["S", "2i", 0.3945, 0.9292, 0.6024], ["Cl", "2i", 0.0248, 0.9227, 0.3256], ["Cl", "2i", 0.1414, 0.2077, 0.2518], ["Cl", "2i", 0.2512, 0.6418, 0.6649], ["Cl", "2i", 0.3202, 0.9719, 0.8652], ["Cl", "2i", 0.4873, 0.3219, 0.8307]]}}, "measured": ["The calculation began from the structure of COD 4328966 (Liu et al., Inorganic Chemistry, 2012, doi:10.1021/ic202746y)."], "notes_on_the_results": {"notes": ["Relaxed Hg₇InS₆Cl₅: space group P-1, 38 atoms in the primitive cell, 42.76 Å³ per atom, 3.86 g/cm³", "Neighbours: Hg1, Hg2, Hg3, Hg5, Hg7 and Hg8 have 2 S at 2.34 to 2.44 Å (167 to 180° apart). Hg4 has 2 S at 2.42 and 2.43 Å (171° apart) and 2 Cl at 3.02 and 3.13 Å [HgS₂Cl₂, with angles of 90 to 171°]. Hg6 has 3 S (1 at 2.55, 1 at 2.59 and 1 at 2.71 Å) and 1 Cl at 2.89 Å [HgS₃Cl, with angles of 87 to 136°]. In has 4 Cl at 2.38 to 2.46 Å [InCl₄ tetrahedron, angles 103 to 118°]. S1 has 3 Hg (1 at 2.41, 1 at 2.42 and 1 at 2.71 Å). S2, S4 and S6 have 2 Hg at 2.34 to 2.37 Å (98 to 104° apart). S3 and S5 have 3 Hg at 2.41 to 2.59 Å. Cl1, Cl2, Cl3 and Cl4 have 1 In at 2.38 to 2.46 Å. Cl5 has 3 Hg (1 at 2.89, 1 at 3.02 and 1 at 3.13 Å). The shortest Hg–Hg distance is 3.55 Å.", "The strongest bonds, judged by their lengths, form layers and separate InCl₄ groups, and the shortest contact between those is Hg–Cl at 3.35 Å.", "DFT ends in this structure from a learned potential's guess, which lay near the starting structure.", "Formation energy: −0.375 eV per atom, from fcc Hg (space group Fm-3m, not its usual form), tetragonal In (space group I4/mmm), orthorhombic S₈ (space group Fddd) and Cl₂ molecules.", "Magnetism: no moments survive from a start with parallel spins.", "Band gap (RPBE): 1.50 eV, indirect, from the zone-boundary point k = (0, 0.5, −0.5) to Γ. At their nearest, the two edges' k-points lie 0.29 Å⁻¹ apart. The least direct gap is 1.52 eV, at Γ. Here k is in the reciprocal axes of the conventional cell."]}, "run_times": {"this_calculation": ["The learned potential PET-MAD, first guess at the structure, which DFT may not use (38 atoms): 15 s on 4 vCPUs (AMD EPYC).", "RPBE single point (38 atoms, 12 k-points, spin-polarised): 16 s on 16 vCPUs (AMD EPYC).", "RPBE relaxation, 3 runs (38 atoms): from 14 s (8 k-points, 2 steps) to 4.3 min (12 k-points, 24 steps) on 16 vCPUs, summing to 5.2 min.", "RPBE single point with band energies, 2 runs (38 atoms, 8 k-points): 28 s (bands at 29 k-points) and 54 s (bands at 80 k-points) on 16 vCPUs (AMD EPYC).", "Together these used 1.8 vCPU-hours."]}}